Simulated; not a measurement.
{"formula": "ScTiIrGa", "space_group": "P4mm", "property": "relaxed structure and formation energy", "method": {"name": "r²SCAN", "program": "dft", "known_error": "On alloys and other crystals with few anions or none in our tests, it missed measured formation enthalpies by 0.05 eV per atom and volumes by 1.5% on average. Its competing phases and elements may have used any of our builds. Put on one zero, their energies agreed within 0.13 meV per atom in nine of ten, but about one magnetic run in fifty ended in another state."}, "notes": ["DFT took every step of the relaxation. No distortion of lower symmetry was looked for, except any that an order of spins or orbitals brings, so the crystal may be unstable against one.", "The values with spin–orbit coupling rest on a further run, with no atom moved. All the others leave it out.", "The hull is built from a list of measured and predicted phases of these elements, in the same method. Most of those were relaxed by a learned potential and then loosely by DFT, which in a few left the potential's cell as it was.", "In our tests the cohesive energies of 22 transition metals missed by 0.4 eV per atom on average, and a compound carries its elements' errors in proportion.", "The states at the Fermi level are averaged over about 0.1 eV.", "Our list of phases has no other structure of this formula, so none was compared."], "caution": "Some of these results are doubtful; see the notes after them.", "values": {"formation_energy_eV_per_atom": -0.762, "energy_above_hull_meV_per_atom": 80, "cohesive_energy_eV_per_atom": 5.43, "band_gap_eV": 0.0, "states_at_fermi_level_per_eV_per_atom": 0.73, "unenhanced_sommerfeld_coefficient_mJ_per_K2_per_mol_of_atoms": 1.73, "density_g_per_cm3": 8.88, "volume_Å3_per_atom": 16.58, "magnetic_order": "none", "formation_energy_with_spin_orbit_eV_per_atom": -0.757, "band_gap_with_spin_orbit_eV": 0.0, "states_at_fermi_level_with_spin_orbit_per_eV_per_atom": 0.74, "dimensions_of_bonding": 3, "is_polar": true, "nearest_neighbours_Å": {"Ti–Ir": 2.62, "Ti–Ga": 2.73, "Sc–Ir": 2.89}, "neighbours": {"Sc": "4 Ir at 2.89 Å, 4 Ga at 2.91 Å, 2 Ti at 3.13 and 3.36 Å and 4 Sc at 3.20 Å", "Ti": "4 Ir at 2.62 Å, 4 Ga at 2.73 Å, 2 Sc at 3.13 and 3.36 Å and 4 Ti at 3.20 Å", "Ir": "4 Ti at 2.62 Å, 1 Ga at 2.86 Å, 4 Sc at 2.89 Å and 4 Ir at 3.20 Å", "Ga": "4 Ti at 2.73 Å, 1 Ir at 2.86 Å, 4 Sc at 2.91 Å and 4 Ga at 3.20 Å"}, "lowest_mixture_of_other_formulas": [{"formula": "Sc3IrGa5", "space_group": "P-62m", "share_of_atoms": 0.346, "formation_energy_eV_per_atom": -0.812, "structure_is_by_analogy": true}, {"formula": "ScIr", "space_group": "Pm-3m", "share_of_atoms": 0.269, "formation_energy_eV_per_atom": -1.122, "structure_is_from": "the Materials Project"}, {"formula": "Ti2Ir", "space_group": "I4/mmm", "share_of_atoms": 0.231, "formation_energy_eV_per_atom": -0.781, "structure_is_by_analogy": true}, {"formula": "Ti5Ga3", "space_group": "I4/mcm", "share_of_atoms": 0.154, "formation_energy_eV_per_atom": -0.507, "structure_is_from": "the Materials Project"}], "energy_above_that_mixture_meV_per_atom": 80}, "structure": {"cell": {"a": 3.196, "c": 6.495}, "sites": [["Sc", "1a", 0, 0, 0], ["Ti", "1a", 0, 0, 0.4822], ["Ir", "1b", 0.5, 0.5, 0.2769], ["Ga", "1b", 0.5, 0.5, 0.7171]], "relaxed_in": "r²SCAN", "before_relaxation": {"source": "a calculated one from the Alexandria database", "space_group": "P4mm", "cell": {"a": 3.232, "c": 6.438}, "sites": [["Sc", "1a", 0, 0, 0], ["Ti", "1a", 0, 0, 0.481], ["Ir", "1b", 0.5, 0.5, 0.2711], ["Ga", "1b", 0.5, 0.5, 0.7186]]}}, "notes_on_the_results": {"notes": ["In a separate calculation of its elastic constants at 0 K, a strain lowered the structure's energy, so it came out mechanically unstable. These values are for it undistorted.", "Started from a learned potential's guess instead, DFT relaxes the crystal into another form, which isn't clearly lower.", "The formation energy is relative to hcp Sc (ferromagnetic in r²SCAN, unlike the real metal; the moments lower that metal by about 40 meV per Sc atom), ω-Ti (lower in r²SCAN than its usual form), fcc Ir and α-Ga.", "No lower state came from starting with parallel or opposed spins."]}, "run_times": {"relaxation_and_ground_state": ["The learned potential PET-MAD, first guess at the structure, which DFT may not use (4 atoms): 13 s on 4 vCPUs (AMD EPYC).", "r²SCAN single point, 30 runs: from 6 s (4 atoms, 486 k-points, light settings) to 36 s (8 atoms, 288 k-points, spin-polarised, light settings) on 4 vCPUs (AMD EPYC), summing to 7.8 min.", "r²SCAN relaxation, 4 runs (4 atoms): from 8 s (216 k-points, 5 steps) to 45 s (576 k-points, spin-polarised, 8 steps) on 4 vCPUs (AMD EPYC), summing to 1.9 min.", "r²SCAN relaxation, 3 runs (4 atoms): from 16 s (3,150 k-points, 6 steps) to 31 s (3,072 k-points, spin-polarised, 4 steps) on 16 vCPUs (AMD EPYC), summing to 77 s.", "r²SCAN single point with band energies (4 atoms, 648 k-points, bands at 288 k-points): 15 s on 4 vCPUs (AMD EPYC).", "r²SCAN single point with density of states (4 atoms, 1,944 k-points): 19 s on 4 vCPUs (AMD EPYC).", "r²SCAN+SOC single point with density of states (4 atoms, 1,944 k-points): 18 s on 16 vCPUs (AMD EPYC).", "Together these used 67 vCPU-minutes."]}}